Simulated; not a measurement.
{"step": "HF* → F* + H*", "face": "tetragonal WSi₂(112)", "about": "Part of a network of reactions for the thermal atomic layer deposition of WSi2 on itself. The slab was cut from the crystal at rev-vdW-DF2's lattice (a = 3.226, c = 7.858 Å), and is 8.4 Å thick, with its lowest 57% of atoms held and Si outermost. In rev-vdW-DF2 it had the lowest surface energy of 19 endings of 9 low-index faces that aren't polar, each in its smallest cell, at chemical potentials midway between those of the film's equilibria with its two neighbouring solids. In rev-vdW-DF2's tests of this slab with Cl, CO and an adatom, a finer k-mesh than the energies' moved an energy of adsorption by up to 0.005 eV (0.3%), a wider cell (where the site was the same) by 0.04 eV (2.4%), and more held layers by 0.09 eV (5.5%), where the percentages are of those energies' mean size. Its outer atoms shift off their symmetric places, in patterns that lie within 0.02 eV a cell of one another. The film is taken to be this form of the crystal, though it may grow in another, or be amorphous.", "method": "Plane-wave PAW DFT in our DFT code. rev-vdW-DF2 made the structures and vibrations, from starts that learned potentials proposed, and r²SCAN+rVV10, optB88-vdW and RPBE are single points on those structures. optB88-vdW is close kin to rev-vdW-DF2, so their agreement shows little, and RPBE has no dispersion, so it binds large fragments too weakly. A star marks what is adsorbed. Each fragment is alone in its cell on a clean face, where a film that grows is crowded and rough. Energies are electronic, with no zero-point energy unless they say so. The slab is W24Si60, with its lowest 48 atoms held, in a cell of 1.24 nm² by 25 Å, with a dipole correction. Its k-mesh is 2×2 shifted for structures and 3×3 for energies, which are extrapolated from a Gaussian smearing of 0.2 eV. Each energy had a search for lower electronic states. rev-vdW-DF2's also tested for a magnet, and the other methods have spin only where it found one. Wavenumbers are with the slab held still, so by the reduced mass the stretch of a bond to one of its atoms is too low, by up to about half where that atom is much the lighter. Reactants and products are each at their lowest found, and apart, from runs that aren't among those timed here. Free molecules and solids were relaxed in rev-vdW-DF2 too, in cells and meshes of their own, and each method has one cutoff for them and the slab. Atoms count as bonded within 1.22 times the sum of their covalent radii plus 0.1 Å, and hollows of different stacking aren't told apart.", "search": "The learned potential PET-MAD began 18 scans and 40 guesses with the bonds half made, and refined the lowest, which it also tried at 24 other places. Another learned potential climbed from 32 copies of the lowest tops. DFT tried 4 of the lowest paths, and a lower one may exist. Moves between sites and conformers are taken to be faster than the step. One calculator jumped between all these structures, which is the likely cause of any warning on its trajectory's energy.", "known_errors": ["Against 15 barriers of small molecules on Ru, Rh, Ir and NiAl, derived from measurements (three are those of functionals that match molecular beams, one of them RPBE), the mean absolute error was 0.41 eV (46% of the mean size) in rev-vdW-DF2, 0.50 (55%) in r²SCAN+rVV10, 0.35 (39%) in optB88-vdW and 0.16 (18%) in RPBE. On average rev-vdW-DF2 put the 7 from the gas 0.56 eV (77%) too low, the 5 splittings on the surface 0.29 eV (31%) too low and the 3 recombinations 0.28 eV (22%) too high. In rev-vdW-DF2, 29 differences between them of over 0.2 eV (0.87 on average) were 58% off, and 86% had the right sign. So rev-vdW-DF2 missed our pass mark (0.2 eV and 25%, with differences under 50% off and 85% right in sign). RPBE met it. Trends between faces are barely tested. No measured case had a halogen, a precursor or a large ligand, or was on Mo or a silicide.", "A random 162 steps were searched again on PET-MAD alone, about three times as hard and from another seed. In rev-vdW-DF2 its top was over 0.1 eV lower (about 14% of a typical barrier) in 24, and that much higher in 11. Only 10 of the lower ones were converged saddles that lead to the products, and those were at most 0.5 eV lower.", "As a test of the program alone, VASP made r²SCAN+rVV10 single points on the same structures for 1099 steps of smaller fragments without spin. Its barriers differed from our DFT code's by a mean 0.004 eV (0.6% of their mean size), and by at most 0.03."], "outcome": "The top is a saddle that was converged on DFT's forces, with a negative curvature along its mode. DFT relaxations from its two sides gave the structures before and after it. Those could stop at 0.05 eV/Å, so either may be a shelf and no true minimum.", "top_above_the_reactants_eV": {"rev-vdW-DF2": 0.34, "r²SCAN+rVV10": 0.29, "optB88-vdW": 0.38, "RPBE": 0.49, "range": "0.20 eV, 53% of their mean size (0.09 eV without RPBE)"}, "top_above_the_free_molecule_eV": {"rev-vdW-DF2": 0.08, "r²SCAN+rVV10": -0.01, "optB88-vdW": 0.11, "RPBE": 0.41, "range": "0.42 eV, 275% of their mean size (0.12 eV without RPBE)", "signs": "too near zero to tell"}, "reaction_energy_eV": {"rev-vdW-DF2": -2.08, "r²SCAN+rVV10": -2.32, "optB88-vdW": -2.15, "RPBE": -2.02, "range": "0.30 eV, 14% of their mean size (0.24 eV without RPBE)", "signs": "agree"}, "rates": {"about": "By transition-state theory, at kT/h over the highest in free energy of the top and the two sides, with no tunnelling, diffusion or count of equivalent paths. Where two fragments meet, a constant is per site, and is to be multiplied by both coverages. The adsorbate's atoms vibrate harmonically on a rigid slab, with imaginary modes and those under 50 cm⁻¹ raised to that, which understates the entropy of what is loosely bound.", "°C": [200, 300, 400], "forward": {"rev-vdW-DF2_zero_point_change_to_the_top_eV": -0.12, "rev-vdW-DF2_prefactor_over_the_top_at_300_°C_per_s": "2.7e+11", "log10_rate_constant_per_s": {"rev-vdW-DF2": [9.1, 9.5, 9.8], "r²SCAN+rVV10": [9.6, 9.9, 10.1], "optB88-vdW": [8.7, 9.2, 9.5], "RPBE": [7.5, 8.2, 8.6], "range": [2.1, 1.7, 1.5], "range_without_RPBE": [0.9, 0.7, 0.6]}}, "backward": {"rev-vdW-DF2_zero_point_change_to_the_top_eV": -0.09, "rev-vdW-DF2_prefactor_over_the_top_at_300_°C_per_s": "8.7e+12", "log10_rate_constant_per_s": {"rev-vdW-DF2": [-11.9, -7.5, -4.4], "r²SCAN+rVV10": [-13.9, -9.2, -5.9], "optB88-vdW": [-13.1, -8.5, -5.2], "RPBE": [-12.9, -8.4, -5.1], "range": [2.0, 1.7, 1.5], "range_without_RPBE": [2.0, 1.7, 1.5]}}, "from_the_gas": {"about": "Of an ideal gas that is trapped at every collision, and then either leaves or takes this step, on 15 sites a nm².", "collisions_per_site_and_s_at_10_Pa": [18000.0, 16000.0, 15000.0], "log10_chance_per_collision": {"rev-vdW-DF2": [-2.4, -2.3, -2.3], "r²SCAN+rVV10": [-1.4, -1.5, -1.6], "optB88-vdW": [-2.6, -2.5, -2.4], "RPBE": [-5.9, -5.2, -4.7], "range": [4.5, 3.7, 3.1], "range_without_RPBE": [1.2, 1.0, 0.8]}}}, "in_rev-vdW-DF2": {"apart": {"HF*": "no bond to the slab", "F*": "F to 1 Si", "H*": "H to 1 Si"}, "along_the_path": {"before": {"eV_against_the_top_on_the_structures_mesh": -0.37, "parting_F1–H2_Å": 0.95, "bonded": "no bond to the slab"}, "top": {"eV_against_the_top_on_the_structures_mesh": 0.0, "parting_F1–H2_Å": 1.14, "bonded": "F to 1 Si"}, "after": {"eV_against_the_top_on_the_structures_mesh": -1.6, "parting_F1–H2_Å": 2.74, "bonded": "F to 1 Si; H to 1 Si and 1 W"}}, "at_the_top": {"bonds_to_the_slab_Å": {"F1–Si(s)": [1.95]}, "own_bonds_Å": {"F1–H2": 1.14}, "bader_charge_e": -0.38, "bader_charges_e": {"F1": -0.77, "H2": 0.39}, "work_function_eV": {"clean": 4.63, "with_it": 4.63}, "largest_move_of_a_slab_atom_Å": 0.35, "wavenumbers_cm-1": "646i 107 209 488 534 1165", "structure_Å": "F1 0.00 0.00 1.61; H2 -0.89 0.01 0.91; Si(s) 1.06 -0.07 -0.03"}}, "notes": ["No barrier was sought between the gas and its adsorbed state."], "run_times": ["a search for a fragment's poses with the learned potential PET-MAD (86 atoms): 219 s on 16 vCPUs (AMD EPYC).", "a search for a step's saddles with the learned potential PET-MAD (86 atoms): 1,675 s on 16 vCPUs (AMD EPYC).", "rev-vdW-DF2 search for a saddle and its ends in our DFT code, with the learned potential PET-MAD choosing the steps, 2 runs (86 atoms): 570 to 724 s each on 16 vCPUs (AMD EPYC, Intel Xeon).", "rev-vdW-DF2 relaxation of a slab in our DFT code (84 atoms): 26 s on 16 vCPUs (AMD EPYC).", "rev-vdW-DF2 single point on a slab in our DFT code, with a search for lower electronic states, 3 runs (84 to 86 atoms): 16 to 331 s each on 16 vCPUs (AMD EPYC).", "r²SCAN+rVV10 single point on a slab in our DFT code, with a search for lower electronic states, 2 runs (84 to 86 atoms): 82 to 168 s each on 16 vCPUs (AMD EPYC).", "optB88-vdW single point on a slab in our DFT code, with a search for lower electronic states, 2 runs (84 to 86 atoms): 29 to 56 s each on 16 vCPUs (AMD EPYC).", "RPBE single point on a slab in our DFT code, with a search for lower electronic states, 2 runs (84 to 86 atoms): 19 to 44 s each on 16 vCPUs (AMD EPYC).", "searches for saddles and their ends with a learned potential, and not DFT (86 atoms): 21 s on one shared H100.", "rev-vdW-DF2 force constants of an adsorbate by finite differences in our DFT code (86 atoms): 172 s on 16 vCPUs (AMD EPYC)."]}